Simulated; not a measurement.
{"series": "Y through openings in monolayer InSe", "what_changes": "the opening", "about": "These values are gathered from the members' own records, and the series may have further members that aren't given here. A pair of members is compared in the methods that have both. The methods disagree on it if two put it in opposite orders, each by more than any stated margin, and it's otherwise too close to tell if one is within that margin. Signs are counted likewise. A percentage is null where the mean size is within the margin. Agreement between methods doesn't show that they're right.", "quantities": [{"quantity": "the barrier for one neutral atom to pass through, from where it lands on the upper face (0 where it falls into the opening; a low one can hide a deep trap, as it leaves out the energy to get away), in eV", "methods_and_checks": ["Plane-wave PAW DFT in our DFT code, on a neutral, free-standing sheet. r²SCAN+rVV10 (in TaS₂ and NbS₂, rev-vdW-DF2) relaxed the minima and paths, which the learned potential PET-MAD-S 1.6 proposed, and the other functionals are single points at its structures. The barriers are unchecked, as we found no measured one for a metal's passage through a known opening. Against related measurements, mostly on supported sheets or bulk crystals, r²SCAN+rVV10 missed two of our marks. Taking a top under the free atom's energy plus 0.3 eV as passable, it gave 4 of 5 reported outcomes (3 of them inferred with DFT's help), but not the only one that was blocked, Au at bilayer silica. For K on graphene it gave a binding 46% (0.46 eV) stronger, and a height just over 7% lower, than those on graphite, against marks of 25% and 7%. It met our marks on 6 bond lengths in graphene's holes (1.2% off on average; 4 are EXAFS fits of N-doped carbon powders) and on adatoms' sites and magnetism (5 of 6 right, but not Co's site). The search can miss a lower path or minimum. A second one, with other random starts and twice the effort, moved 5 of 58 random cases' barriers by over 0.1 eV: one down by 0.4 eV (53%), and four up by 8 to 14%. Another learned potential led DFT to a barrier over 0.1 eV lower in 2 of 27 (by 4 to 5%), and to such a deeper minimum in 1 of 28 (by 7% of its binding). Cells about twice as large moved 10 barriers by 0.05 eV on average (1.5% of their mean, but 45% of the smallest), and their binding energies by up to 7%, though the cases that depend most on the k-mesh weren't among them. In 4 cases VASP, on the same structures, differed by up to 0.02 eV in the barrier (at most 8%) and up to 0.13 eV in the binding energy (29% of that one)."], "members": [{"member": "no defect", "note": "A trap lies on the path, out of which the atom has to climb about 1.7 eV in r²SCAN+rVV10, more than the barrier from above.", "r²SCAN+rVV10": 1.43, "HSE06+rVV10": 1.31, "rev-vdW-DF2": 1.17, "RPBE": 1.82}, {"member": "one Se vacancy in the upper face", "note": "A trap lies on the path, out of which the atom has to climb about 1.5 eV in r²SCAN+rVV10, more than the barrier from above. On the way from below the atom meets a trap, out of which it has to climb about 2.0 eV in r²SCAN+rVV10, more than the barrier from that side. The finer k-mesh moved r²SCAN+rVV10's barrier from 0.68 to 0.81 eV, so it probably depends on the cell's size too.", "r²SCAN+rVV10": 0.81, "HSE06+rVV10": 0.75, "rev-vdW-DF2": 0.7, "RPBE": 1.01}], "agreement": {"margin": 0.1, "all methods": {"on_each_member's_sign": {"agree": 2, "disagree": 0}, "on_each_pair's_order": {"agree": 1, "disagree": 0}}, "HSE06+rVV10 against r²SCAN+rVV10": {"on_each_member's_sign": {"agree": 2, "disagree": 0}, "on_each_pair's_order": {"agree": 1, "disagree": 0}, "mean_difference": -0.09, "mean_absolute_difference_as_percent_of_the_mean_size": 8.0, "mean_absolute_difference_in_changes_between_members_as_percent_of_their_mean_size": 9.7}, "rev-vdW-DF2 against r²SCAN+rVV10": {"on_each_member's_sign": {"agree": 2, "disagree": 0}, "on_each_pair's_order": {"agree": 1, "disagree": 0}, "mean_difference": -0.185, "mean_absolute_difference_as_percent_of_the_mean_size": 16.5, "mean_absolute_difference_in_changes_between_members_as_percent_of_their_mean_size": 24.2}, "RPBE against r²SCAN+rVV10": {"on_each_member's_sign": {"agree": 2, "disagree": 0}, "on_each_pair's_order": {"agree": 1, "disagree": 0}, "mean_difference": 0.295, "mean_absolute_difference_as_percent_of_the_mean_size": 26.3, "mean_absolute_difference_in_changes_between_members_as_percent_of_their_mean_size": 30.6}}}, {"quantity": "the atom's binding energy in the deepest minimum that was found at the opening with the sheet's atoms in their places, from the free atom (positive where it binds), in eV", "methods_and_checks": ["Plane-wave PAW DFT in our DFT code, on a neutral, free-standing sheet. r²SCAN+rVV10 (in TaS₂ and NbS₂, rev-vdW-DF2) relaxed the minima and paths, which the learned potential PET-MAD-S 1.6 proposed, and the other functionals are single points at its structures. The barriers are unchecked, as we found no measured one for a metal's passage through a known opening. Against related measurements, mostly on supported sheets or bulk crystals, r²SCAN+rVV10 missed two of our marks. Taking a top under the free atom's energy plus 0.3 eV as passable, it gave 4 of 5 reported outcomes (3 of them inferred with DFT's help), but not the only one that was blocked, Au at bilayer silica. For K on graphene it gave a binding 46% (0.46 eV) stronger, and a height just over 7% lower, than those on graphite, against marks of 25% and 7%. It met our marks on 6 bond lengths in graphene's holes (1.2% off on average; 4 are EXAFS fits of N-doped carbon powders) and on adatoms' sites and magnetism (5 of 6 right, but not Co's site). The search can miss a lower path or minimum. A second one, with other random starts and twice the effort, moved 5 of 58 random cases' barriers by over 0.1 eV: one down by 0.4 eV (53%), and four up by 8 to 14%. Another learned potential led DFT to a barrier over 0.1 eV lower in 2 of 27 (by 4 to 5%), and to such a deeper minimum in 1 of 28 (by 7% of its binding). Cells about twice as large moved 10 barriers by 0.05 eV on average (1.5% of their mean, but 45% of the smallest), and their binding energies by up to 7%, though the cases that depend most on the k-mesh weren't among them. In 4 cases VASP, on the same structures, differed by up to 0.02 eV in the barrier (at most 8%) and up to 0.13 eV in the binding energy (29% of that one)."], "members": [{"member": "no defect", "note": "In r²SCAN+rVV10 a minimum with an atom of the sheet out of its place lies 1.18 eV deeper.", "r²SCAN+rVV10": 3.5, "HSE06+rVV10": 3.47, "rev-vdW-DF2": 3.54, "RPBE": 3.03}, {"member": "one Se vacancy in the upper face", "note": "In r²SCAN+rVV10 a minimum with an atom of the sheet out of its place lies 1.29 eV deeper. The finer k-mesh moved r²SCAN+rVV10's barrier from 0.68 to 0.81 eV, so it probably depends on the cell's size too.", "r²SCAN+rVV10": 4.16, "HSE06+rVV10": 4.15, "rev-vdW-DF2": 3.92, "RPBE": 3.3}], "agreement": {"margin": 0.1, "all methods": {"on_each_member's_sign": {"agree": 2, "disagree": 0}, "on_each_pair's_order": {"agree": 1, "disagree": 0}}, "HSE06+rVV10 against r²SCAN+rVV10": {"on_each_member's_sign": {"agree": 2, "disagree": 0}, "on_each_pair's_order": {"agree": 1, "disagree": 0}, "mean_difference": -0.02, "mean_absolute_difference_as_percent_of_the_mean_size": 0.5, "mean_absolute_difference_in_changes_between_members_as_percent_of_their_mean_size": 3.0}, "rev-vdW-DF2 against r²SCAN+rVV10": {"on_each_member's_sign": {"agree": 2, "disagree": 0}, "on_each_pair's_order": {"agree": 1, "disagree": 0}, "mean_difference": -0.1, "mean_absolute_difference_as_percent_of_the_mean_size": 3.7, "mean_absolute_difference_in_changes_between_members_as_percent_of_their_mean_size": 42.4}, "RPBE against r²SCAN+rVV10": {"on_each_member's_sign": {"agree": 2, "disagree": 0}, "on_each_pair's_order": {"agree": 1, "disagree": 0}, "mean_difference": -0.665, "mean_absolute_difference_as_percent_of_the_mean_size": 17.4, "mean_absolute_difference_in_changes_between_members_as_percent_of_their_mean_size": 59.1}}}]}